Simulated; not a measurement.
{"title": "A matched pair for the selective deposition of Mo: MoO₂Cl₂, with SiMe₃(NMe₂) as the inhibitor, on Pt(111) and on HfO₂", "precursor": "MoO₂Cl₂ [dichlorodioxomolybdenum]", "inhibitor": "SiMe₃(NMe₂) [(dimethylamino)trimethylsilane]", "co-reactant": "H₂ [hydrogen]", "series": ["Selective deposition: MoO₂Cl₂ [dichlorodioxomolybdenum], after SiMe₃(NMe₂) [(dimethylamino)trimethylsilane], on two surfaces. The first is each member in turn, and the second is amorphous HfO₂ with 6.7 OH per nm²", "Selective deposition: MoO₂Cl₂ [dichlorodioxomolybdenum], after each inhibitor, on two surfaces. The first is bare Pt(111), and the second is amorphous HfO₂ with 6.7 OH per nm²"], "method": "Plane-wave PAW DFT, on periodic slabs. Learned potentials quenched any glass and proposed the poses and paths, and r²SCAN+rVV10 refined the lowest, so it gives the structures, bond lengths and charges. The other functionals' energies are single points on those structures, with hybrids only where the slab has a gap. A lower pose or path may exist, and only a few sorts of first reaction were searched. On a layer those were up to three sorts at what is left of the surface, and one attack on the inhibitor.", "known_errors": "Such calculations failed our test of whether they predict a measured selectivity. A kinetic rule, which we fixed beforehand, turned their energies into a call of growth on one surface, on the other, or with no selectivity. It was right for 22 of 50 published cases (44%), where always saying “no selectivity” is right for 25. Of the 25 selective cases it got 6 and had 3 backwards, and it called 9 of the other 25 selective. Where all the functionals agreed it was right for 19 of 38. On 24 further cases it got 11, as does that same guess. This tests the slabs, the energies and that rule together, and says nothing of any one energy's accuracy. The simpler comparisons of rates that are given here weren't tested themselves, and neither they nor the methods' agreement should be read as a forecast of whether or where a film grows. Each surface is one small, ideal patch, which is taken to stay as it is. A rate is that of the most reactive site that was found, however scarce, so a face with few such sites can seem as reactive as one with many. Steps, grain boundaries, dirt, later reactions, the precursor's decomposition in the gas and the growth of nuclei are left out, so a ratio of first steps' rates isn't a film's selectivity. This method's transition states missed our check against measurements: r²SCAN+rVV10 put 18 of 19, mostly of small molecules on silicon and metals, lower against the gas than experiments do, and was off by 0.38 eV on average (76% of their mean size, or 3.7 decades in a rate at 250 °C), and rev-vdW-DF2 by 0.30 eV (59%). A second check judged r²SCAN+rVV10's mean errors by pass marks that we fixed beforehand. Its measurements are mostly of small molecules, and its desorptions mostly of weakly bound ones, near 200 K. The 55 free-energy barriers to desorption from metals were 22% off, mostly too high, which passes, but is no better than guessing one value for all (rev-vdW-DF2 was 30% off, mostly too low, and misses). Without Au and Ag r²SCAN+rVV10's error is 32%, which would miss. The 31 on bare oxides and graphite were 18% off, which passes (rev-vdW-DF2 was 29% off, and misses). The 20 prefactors of desorption were 1.5 decades off, mostly too high, which only just passes, but is no better than guessing one value for all. The 16 free-energy barriers to a first reaction on metals were 26% off, mostly too low, which misses (rev-vdW-DF2 was 26% off, mostly too low, and misses). The 14 free-energy barriers to a layer's decomposition on metals were 51% off, mostly too high, which misses, and is no better than guessing one value for all (rev-vdW-DF2 was 50% off, and misses). The worst was four times too high, in a perfect layer that left its fragments no free site, and 3 more layers gave no value. The 10 chances that a precursor reacts at a collision were 4.2 decades off, too high in 8, which misses, and is no better than guessing one value for all (rev-vdW-DF2 was 4.0 decades off, too high in 8, and misses). About half of those references are our estimates from the dose that saturates a face, whereas the calculation is for its best site. The 12 chances that H₂ or CH₄ reacts at a collision with a metal were 1.6 decades off, too high in 12, which passes (rev-vdW-DF2 was 1.0 decades off, too high in 10, and passes). The 43 full layers' densities were 27% off, which misses. On metals the outcome was right for 42 of 43 molecules that react on heating, and 18 of 27 that leave whole, which misses. Another 5 of its slowest cases hadn't ended. No rate was checked for a precursor of Mo, Ru or Hf, on a native oxide, or for any precursor on a layer.", "definitions": "Energies are electronic ones, in eV, with no zero-point term. A binding energy, a top and a reaction energy count from the surface and the molecule apart, and are negative where they lie lower. A reaction's top is its highest saddle, or what stands in for one, and its products may lie higher still. Its barrier is that top above the whole molecule's bound state, as it's given. No barrier was searched between that state and the gas or a path's start, so the desorption barrier is taken as the binding's size. A reaction's values are those of the site where its path was followed, and its product may lie lower at another. A table of the fastest reaction's rates takes each method's own fastest at each temperature. But on a layer each reaction's way in from the gas was followed too, and gives the top where it's the harder step. A layer's loss counts from the intact layer, with any co-reactant apart. It's that of one of the better-held molecules, so a weaker one may go sooner, and the last ones later. A method that has no value for it is given r²SCAN+rVV10's in the fates. Those and the uptakes are a freshly dosed layer's, before any co-reactant. A star marks what is bound to the surface, and ·H a molecule or ligand that has taken up a hydrogen.", "rates": {"about": "Rates are by transition-state theory, from each named method's energies on r²SCAN+rVV10's structures, with a value for each temperature. The spread is the range of the methods' logarithms. rev-vdW-DF2 and optB88-vdW are close kin, so their agreement shows little. Gases are ideal, with their translation, rigid rotation, symmetry number and spin. Calculated vibrations are r²SCAN+rVV10's harmonic ones, of the whole molecule and of the surface's light atoms that it engages. A small imaginary one counts as real, and any under 50 cm⁻¹ is raised to that. Vibrations from the clean face are r²SCAN+rVV10's harmonic ones for the same sort of state without the inhibitor, so they leave out any entropy that crowding takes. Estimated vibrations come from a rule of ours, which turns a gas's rigid motions into soft vibrations and is fitted to calculated ones, so their prefactors are only typical ones. On 919 calculated states, most of them outside that fit, it misses the free energy's thermal part by 12% on average (about 13-fold in a rate at 280 °C), and by far more with bulky ligands, so it's shifted to match a like calculated state where there is one. Every site is taken to cover 0.2 nm², to match the calculated one, to ignore its neighbours and to trap each molecule that strikes it while it's empty. Desorption follows from that by detailed balance. “At once” marks a constant over kT/h, about 10¹³ s⁻¹, where this theory fails and no spread is given. A reaction's rate is how fast an unreacted site is converted for good, if that were its only reaction. A product can fall back until its by-product leaves, or until a further step uses it up, which is assumed to take a second. Only the time that a site spends unreacted is counted, so a rate can exceed that step's. A reaction with no barrier, whose product lies below the bound molecule, is taken straight from the gas, with no wait as that molecule, so its rate is an upper limit. A layer's group that leaves as a molecule counts as lost only once it's in the gas. An H atom that splits off an arriving molecule on a metal is assumed not to return. The rate includes the wait for a molecule, so it can't exceed the collisions, and methods that all reach that limit may still differ on the barrier. Tunnelling, other conformers and a weakly bound molecule's free gliding are left out, so the spread isn't the whole error. These are single steps on an ideal face, and not rates of growth.", "celsius": [250, 400, 550], "pressures_Pa": {"precursor": 10, "inhibitor": 100, "co-reactant": 100}}, "surfaces": {"Pt(111)": {"is": "bare Pt(111)", "work_function_eV": {"r²SCAN+rVV10": 5.82}}, "HfO₂": {"is": "amorphous HfO₂ with 6.7 OH per nm²", "note": "This is one patch of 1.2 nm² of one glass, whose sites differ from each other and from other patches'.", "slab's_band_edges_from_the_vacuum_eV": {"r²SCAN+rVV10": {"highest_filled": -5.69, "lowest_empty": -1.4}, "HSE06-D3(BJ)": {"highest_filled": -6.39, "lowest_empty": -1.07}}}}, "precursor_on_the_clean_surfaces": {"Pt(111)": {"cell": "1.07 nm², 64 atoms before the gas, 3×3 k-points and 570 eV", "doubts": ["Some of these results are doubtful; see the notes after them."], "whole_molecule": {"held_by": "3 bonds between its Mo and the face's Pt, 2 bonds between its Cl and the face's Pt and 1 bond between its O and the face's Pt", "shortest_distances_Å": {"its Mo to the face's Pt": 2.48, "its Cl to the face's Pt": 2.33, "its O to the face's Pt": 2.1}, "its_most_stretched_bond": "Mo–Cl, by 22%", "bader_charge_of_the_bound_molecule_e": -0.21, "binding_energy_eV": {"r²SCAN+rVV10": -1.71, "rev-vdW-DF2": -1.19, "optB88-vdW": -1.2, "spread": "0.52 eV (30%)"}, "vibrations": "calculated", "desorption": {"log10_prefactor_per_second_at_400_C": 17.3, "log10_rate_constant_per_second": {"r²SCAN+rVV10": [2.1, 5.5, 7.7], "rev-vdW-DF2": [7.1, 9.4, 10.8], "optB88-vdW": [7.0, 9.3, 10.8], "spread": [5.0, 3.9, 3.1]}}}, "fastest_reaction_by_r²SCAN+rVV10_at_400_C": {"equation": "MoO₂Cl₂ → MoO₂Cl* + Cl*", "doubts": ["Some of these results are doubtful; see the notes after them."], "sort": "scission of its Mo–Cl bond", "lengths_at_its_top_Å": {"Mo–Cl, parting": 3.73}, "bader_charge_of_the_gas's_atoms_at_its_end_e": -0.18, "barrier_eV": {"r²SCAN+rVV10": 0.12, "rev-vdW-DF2": 0.1, "optB88-vdW": 0.1, "spread": "0.02 eV (17%)"}, "reaction_energy_eV": {"r²SCAN+rVV10": -1.91, "rev-vdW-DF2": -1.33, "optB88-vdW": -1.3, "spread": "0.61 eV (32%)"}, "vibrations": "calculated", "log10_prefactor_per_second_at_400_C": 13.2, "notes_on_the_results": {"doubts": ["By r²SCAN+rVV10 at 400 °C its product mostly falls back, so its rate rests on the assumed further step, and would be higher if that is quicker, as when its parts move apart on the metal or one of them desorbs.", "Another proposed path, which might be lower, came to nothing in DFT.", "One of its bonds parts where no saddle was located, so its saddle is that of another stage."]}}, "log10_rate_of_the_fastest_reaction_per_site_per_second": {"r²SCAN+rVV10": [2.3, 0.5, -1.9], "rev-vdW-DF2": [-1.1, -3.8, -5.4], "optB88-vdW": [-1.4, -4.0, -5.6], "spread": [3.7, 4.5, 3.7]}, "notes_on_the_results": {"doubts": ["The bound molecule has a bond far longer than in the gas (Mo–Cl, by 22%), so it's only loosely called whole.", "The program warned of the electronic state or energy of the bound molecule (unconfirmed nonmagnetic state)."]}}, "HfO₂": {"cell": "1.19 nm², 105 atoms before the gas, 1×1 k-points and 540 eV", "doubts": ["Some of these results are doubtful; see the notes after them."], "whole_molecule": {"held_by": "2 bonds between its Mo and the face's O, 1 bond between its O and the face's Hf, 1 hydrogen bond between its Cl and the face's H and 1 hydrogen bond between its O and the face's H", "shortest_distances_Å": {"its Mo to the face's O": 2.07, "its O to the face's Hf": 2.21, "its Cl to the face's H": 2.14}, "its_most_stretched_bond": "Mo–Cl, by 9%", "bader_charge_of_the_bound_molecule_e": -0.22, "binding_energy_eV": {"r²SCAN+rVV10": -1.92, "rev-vdW-DF2": -1.5, "optB88-vdW": -1.7, "HSE06-D3(BJ)": -1.88, "ωB97M-V": -1.86, "spread": "0.42 eV (22%)"}, "vibrations": "calculated", "desorption": {"log10_prefactor_per_second_at_400_C": 18.1, "log10_rate_constant_per_second": {"r²SCAN+rVV10": [0.8, 4.7, 7.1], "rev-vdW-DF2": [4.8, 7.8, 9.7], "optB88-vdW": [3.0, 6.4, 8.5], "HSE06-D3(BJ)": [1.3, 5.0, 7.4], "ωB97M-V": [1.4, 5.1, 7.5], "spread": [4.0, 3.1, 2.6]}}}, "fastest_reaction_by_r²SCAN+rVV10_at_400_C": {"equation": "O–H* + MoO₂Cl₂ → O–MoO₂Cl* + HCl", "doubts": ["Some of these results are doubtful; see the notes after them."], "sort": "exchange of its Cl with the face's O–H", "lengths_at_its_top_Å": {"O–H, parting": 1.37, "H–Cl, forming": 1.44, "Mo–O, forming": 1.89}, "barrier_eV": {"r²SCAN+rVV10": 0.59, "rev-vdW-DF2": 0.48, "optB88-vdW": 0.54, "HSE06-D3(BJ)": 0.46, "ωB97M-V": 0.71, "spread": "0.25 eV (42%)"}, "reaction_energy_with_the_by_product_in_the_gas_eV": {"r²SCAN+rVV10": -1.02, "rev-vdW-DF2": -0.77, "optB88-vdW": -0.89, "HSE06-D3(BJ)": -1.1, "ωB97M-V": -1.01, "spread": "0.33 eV (32%)"}, "the_same_with_the_product_settled_to_a_lower_form_which_the_rates_do_not_use_eV": {"r²SCAN+rVV10": -1.22, "rev-vdW-DF2": -0.93, "optB88-vdW": -1.05, "HSE06-D3(BJ)": -1.31, "ωB97M-V": -1.21, "spread": "0.38 eV (31%)"}, "desorption_barrier_of_the_by_product_eV": {"r²SCAN+rVV10": 0.36, "rev-vdW-DF2": 0.33, "optB88-vdW": 0.36, "HSE06-D3(BJ)": 0.38, "ωB97M-V": 0.28, "spread": "0.10 eV (28%)"}, "vibrations": "calculated", "log10_prefactor_per_second_at_400_C": 12.4, "notes_on_the_results": {"doubts": ["An approximate top stands in for its transition state, so its rate is rough.", "Its top is a saddle that a separate search of ours found, and wasn't converged again here."]}}, "log10_rate_of_the_fastest_reaction_per_site_per_second": {"r²SCAN+rVV10": [4.2, 4.2, 4.1], "rev-vdW-DF2": [4.2, 4.2, 4.0], "optB88-vdW": [4.2, 4.2, 4.1], "HSE06-D3(BJ)": [4.2, 4.2, 4.1], "ωB97M-V": [4.2, 4.2, 4.1], "spread": [0.0, 0.0, 0.1]}, "other_reactions": [{"equation": "MoO₂Cl₂ → MoO₂Cl* + Cl*", "doubts": ["Some of these results are doubtful; see the notes after them."], "r²SCAN+rVV10": {"reaction_energy_eV": -1.87}, "notes_on_the_results": {"doubts": ["At 400 °C its product mostly falls back.", "One of its bonds parts where no saddle was located, so its saddle is that of another stage.", "Its saddle is very loose, or another motion's."]}}, {"equation": "O–H* + MoO₂Cl₂ → O–MoOCl₂(OH)*", "doubts": ["Some of these results are doubtful; see the notes after them."], "r²SCAN+rVV10": {"reaction_energy_eV": -1.96}, "notes_on_the_results": {"doubts": ["At 400 °C its product mostly falls back.", "Its reaction energy is that of a lower form of the product, to which no way was calculated."]}}], "notes_on_the_results": {"doubts": ["D3's coefficients for Mo switch near these structures, by a step of about 0.09 eV for each such atom, so HSE06-D3(BJ)'s values are less sure."]}}}, "inhibitor_on_the_clean_surfaces": {"Pt(111)": {"cell": "1.07 nm², 64 atoms before the gas, 3×3 k-points and 570 eV", "doubts": ["Some of these results are doubtful; see the notes after them."], "whole_molecule": {"held_by": "1 bond between its N and the face's Pt", "shortest_distances_Å": {"its N to the face's Pt": 2.24}, "its_most_stretched_bond": "Si–N, by 7%", "bader_charge_of_the_bound_molecule_e": 0.26, "binding_energy_eV": {"r²SCAN+rVV10": -1.55, "rev-vdW-DF2": -1.2, "optB88-vdW": -1.31, "spread": "0.35 eV (23%)"}, "vibrations": "calculated", "desorption": {"log10_prefactor_per_second_at_400_C": 18.3, "log10_rate_constant_per_second": {"r²SCAN+rVV10": [4.4, 7.5, 9.5], "rev-vdW-DF2": [7.7, 10.1, 11.6], "optB88-vdW": [6.7, 9.3, 10.9], "spread": [3.3, 2.6, 2.1]}}}, "fastest_reaction_by_r²SCAN+rVV10_at_400_C": {"equation": "SiMe₃(NMe₂) → C₅H₁₄NSi* + H*, by C–H scission", "doubts": ["Some of these results are doubtful; see the notes after them."], "sort": "scission of one of its C–H bonds", "lengths_at_its_top_Å": {"C–H, parting": 1.38}, "bader_charge_of_the_gas's_atoms_at_its_end_e": 0.14, "barrier_eV": {"r²SCAN+rVV10": 0.53, "rev-vdW-DF2": 0.61, "optB88-vdW": 0.73, "spread": "0.20 eV (38%)"}, "top_eV": {"r²SCAN+rVV10": -1.02, "rev-vdW-DF2": -0.59, "optB88-vdW": -0.58, "spread": "0.44 eV (43%)"}, "reaction_energy_eV": {"r²SCAN+rVV10": -1.91, "rev-vdW-DF2": -1.43, "optB88-vdW": -1.45, "spread": "0.48 eV (25%)"}, "vibrations": "calculated", "log10_prefactor_per_second_at_400_C": 11.7, "notes_on_the_results": {"doubts": ["By r²SCAN+rVV10 at 400 °C its H could return within a second, so its rate holds only if that H is carried off."]}}, "log10_rate_of_the_fastest_reaction_per_site_per_second": {"r²SCAN+rVV10": [5.3, 5.2, 4.7], "rev-vdW-DF2": [4.4, 3.0, 2.2], "optB88-vdW": [4.2, 3.0, 2.2], "spread": [1.1, 2.2, 2.5]}, "other_reactions": [{"equation": "SiMe₃(NMe₂) → SiMe₃* + NMe₂*", "doubts": ["Some of these results are doubtful; see the notes after them."], "r²SCAN+rVV10": {"reaction_energy_eV": -1.86}, "notes_on_the_results": {"doubts": ["At 400 °C its product mostly falls back.", "Its reaction energy is that of a lower form of the product, to which no way was calculated."]}}], "notes_on_the_results": {"doubts": ["The program warned of the electronic state or energy of the bound molecule (unconfirmed nonmagnetic state)."]}}, "HfO₂": {"cell": "1.19 nm², 105 atoms before the gas, 1×1 k-points and 540 eV", "whole_molecule": {"held_by": "1 bond between its N and the face's Hf", "shortest_distances_Å": {"its N to the face's Hf": 2.73}, "its_most_stretched_bond": "Si–N, by 4%", "bader_charge_of_the_bound_molecule_e": 0.02, "binding_energy_eV": {"r²SCAN+rVV10": -1.17, "rev-vdW-DF2": -0.89, "optB88-vdW": -1.18, "HSE06-D3(BJ)": -1.27, "ωB97M-V": -1.31, "spread": "0.42 eV (36%)"}, "vibrations": "calculated", "desorption": {"log10_prefactor_per_second_at_400_C": 19.1, "log10_rate_constant_per_second": {"r²SCAN+rVV10": [9.3, 11.5, 12.9], "rev-vdW-DF2": [12.1, "at once", "at once"], "optB88-vdW": [9.3, 11.5, 12.8], "HSE06-D3(BJ)": [8.4, 10.8, 12.3], "ωB97M-V": [8.0, 10.5, 12.0], "spread": [4.1, null, null]}}}, "fastest_reaction_by_r²SCAN+rVV10_at_400_C": {"equation": "O–H* + SiMe₃(NMe₂) → O–SiMe₃* + HNMe₂", "sort": "exchange of its NMe₂ with the face's O–H", "lengths_at_its_top_Å": {"O–H, parting": 1.67, "H–N, forming": 1.04, "Si–O, forming": 1.85}, "barrier_eV": {"r²SCAN+rVV10": 0.76, "rev-vdW-DF2": 0.59, "optB88-vdW": 0.73, "HSE06-D3(BJ)": 0.84, "ωB97M-V": 0.98, "spread": "0.39 eV (51%)"}, "top_eV": {"r²SCAN+rVV10": -0.41, "rev-vdW-DF2": -0.29, "optB88-vdW": -0.45, "HSE06-D3(BJ)": -0.43, "ωB97M-V": -0.33, "spread": "0.16 eV (39%)"}, "reaction_energy_with_the_by_product_in_the_gas_eV": {"r²SCAN+rVV10": -0.96, "rev-vdW-DF2": -0.85, "optB88-vdW": -0.94, "HSE06-D3(BJ)": -1.02, "ωB97M-V": -0.95, "spread": "0.17 eV (18%)"}, "desorption_barrier_of_the_by_product_eV": {"r²SCAN+rVV10": 0.95, "rev-vdW-DF2": 0.84, "optB88-vdW": 1.01, "HSE06-D3(BJ)": 0.97, "ωB97M-V": 0.93, "spread": "0.17 eV (18%)"}, "vibrations": "calculated", "log10_prefactor_per_second_at_400_C": 11.7}, "log10_rate_of_the_fastest_reaction_per_site_per_second": {"r²SCAN+rVV10": [0.4, -0.3, -0.6], "rev-vdW-DF2": [-0.8, -1.1, -1.4], "optB88-vdW": [0.7, 0.0, -0.4], "HSE06-D3(BJ)": [0.5, -0.1, -0.5], "ωB97M-V": [-0.4, -0.9, -1.1], "spread": [1.5, 1.1, 1.0]}, "other_reactions": [{"equation": "SiMe₃(NMe₂) → SiMe₃* + NMe₂*, with further changes of bonds", "doubts": ["Some of these results are doubtful; see the notes after them."], "r²SCAN+rVV10": {"reaction_energy_eV": -1.41}, "notes_on_the_results": {"doubts": ["Bonds other than its own changed too, and the energies include that.", "Its reaction energy is that of a lower form of the product, to which no way was calculated."]}}]}}, "inhibitor_layers": {"Pt(111)": {"form": "a layer of SiC₅H₁₄N from SiMe₃(NMe₂), held by C–Pt and N–Pt bonds (SiMe₃(NMe₂) → SiC₅H₁₄N* + ½ H₂)", "molecules_in_the_cell": 3, "molecules_per_nm2": 1.8, "height_Å": 5.5, "bonds_to_the_face": {"C–Pt": {"for_each_molecule": 1.0, "mean_Å": 2.06}, "N–Pt": {"for_each_molecule": 1.0, "mean_Å": 2.21}}, "share_of_the_face_hidden_from_above": 0.78, "widest_opening_from_above_Å": 2.3, "widest_opening_with_one_missing_Å": 7.9, "energy_of_adding_the_first_eV": {"r²SCAN+rVV10": -1.57, "rev-vdW-DF2": -1.2, "optB88-vdW": -1.26, "spread": "0.37 eV (24%)"}, "loss_by_heat": {"equation": "C₅H₁₄NSi* → CH₂* + C₄H₁₂NSi*", "doubts": ["Only the scission of one of each molecule's Si–C bonds was searched. Its other bonds may part far sooner.", "Some of these results are doubtful; see the notes after them."], "top_eV": {"r²SCAN+rVV10": 0.72, "rev-vdW-DF2": 0.7, "optB88-vdW": 0.8, "spread": "0.10 eV (14%)"}, "reaction_energy_eV": {"r²SCAN+rVV10": -0.04, "rev-vdW-DF2": 0.02, "optB88-vdW": 0.11, "spread": "0.15 eV"}, "vibrations": "calculated and estimated", "log10_rate_of_crossing_its_top_per_molecule_per_second": {"r²SCAN+rVV10": [6.2, 7.7, 8.6], "rev-vdW-DF2": [6.4, 7.8, 8.8], "optB88-vdW": [5.4, 7.1, 8.1], "spread": [1.0, 0.7, 0.7]}, "notes_on_the_results": {"doubts": ["By r²SCAN+rVV10 at 400 °C its product mostly falls back, so its rate of crossing is an upper limit on its decomposing by this path.", "In C₅H₁₄NSi* → CH₂* + C₄H₁₂NSi* nothing was followed to the gas. Its products lie where the path ended, which may be far above their lowest places. So the molecule may decompose nearly as fast as it crosses that top."]}}, "loss_by_H₂": {"equation": "C₅H₁₄NSi* + H₂ → SiMe₃(NMe₂) + H*", "doubts": ["Some of these results are doubtful; see the notes after them."], "top_eV": {"r²SCAN+rVV10": 0.18, "rev-vdW-DF2": 0.26, "optB88-vdW": 0.37, "spread": "0.19 eV (106%)"}, "reaction_energy_with_the_by_product_in_the_gas_eV": {"r²SCAN+rVV10": 0.71, "rev-vdW-DF2": 0.5, "optB88-vdW": 0.66, "spread": "0.21 eV (30%)"}, "vibrations": "calculated", "log10_rate_per_molecule_per_second": {"r²SCAN+rVV10": [2.5, 3.0, 3.4], "rev-vdW-DF2": [1.8, 2.5, 2.9], "optB88-vdW": [0.7, 1.6, 2.2], "spread": [1.8, 1.4, 1.2]}, "notes_on_the_results": {"doubts": ["The layer is crowded, in that its weakest molecule gains 0.4 eV less than a lone one in r²SCAN+rVV10. Any one molecule's loss can relieve that, so a fast loss may only thin the layer."]}}}, "HfO₂": {"height_Å": 3.5, "bonds_to_the_face": {"Si–O": {"for_each_molecule": 1.0, "mean_Å": 1.66}}, "share_of_the_face_hidden_from_above": 0.76, "widest_opening_from_above_Å": 3.5, "widest_opening_with_one_missing_Å": 5.1, "face's_protons_left_in_the_cell": {"O–H": 5}, "energy_of_adding_the_first_eV": {"r²SCAN+rVV10": -1.02, "rev-vdW-DF2": -0.89, "optB88-vdW": -1.01, "HSE06-D3(BJ)": -1.08, "ωB97M-V": -1.03, "spread": "0.19 eV (19%)"}, "loss_by_heat": {"equation": "C₃H₉OSi* + H* → C₃H₁₀OSi", "top_eV": {"r²SCAN+rVV10": 0.8, "rev-vdW-DF2": 0.73, "optB88-vdW": 0.74, "HSE06-D3(BJ)": 0.8, "ωB97M-V": 0.88, "spread": "0.15 eV (19%)"}, "note": "In r²SCAN+rVV10 its top is crossed far faster than this, and the rate is set by the escape of what leaves.", "reaction_energy_with_the_by_product_adsorbed_eV": {"r²SCAN+rVV10": 0.79, "rev-vdW-DF2": 0.72, "optB88-vdW": 0.72, "HSE06-D3(BJ)": 0.78, "ωB97M-V": 0.82, "spread": "0.10 eV (13%)"}, "reaction_energy_with_the_by_product_in_the_gas_eV": {"r²SCAN+rVV10": 2.28, "rev-vdW-DF2": 2.02, "optB88-vdW": 2.25, "HSE06-D3(BJ)": 2.31, "ωB97M-V": 2.36, "spread": "0.34 eV (15%)"}, "vibrations": "calculated", "log10_rate_per_molecule_per_second": {"r²SCAN+rVV10": [-2.8, 1.8, 4.7], "rev-vdW-DF2": [-0.3, 3.8, 6.3], "optB88-vdW": [2.0, 4.9], "HSE06-D3(BJ)": [-3.1, 1.6, 4.5], "ωB97M-V": [-3.6, 1.2, 4.2]}}, "loss_by_H₂": {"equation": "C₃H₉OSi* + H₂ → C₃H₁₀OSi + H*", "top_eV": {"r²SCAN+rVV10": 1.52, "rev-vdW-DF2": 1.53, "optB88-vdW": 1.58, "HSE06-D3(BJ)": 1.52, "ωB97M-V": 1.61, "spread": "0.09 eV (6%)"}, "reaction_energy_with_the_by_product_in_the_gas_eV": {"r²SCAN+rVV10": 2.01, "rev-vdW-DF2": 1.93, "optB88-vdW": 2.15, "HSE06-D3(BJ)": 1.98, "ωB97M-V": 1.98, "spread": "0.22 eV (11%)"}, "vibrations": "calculated", "log10_rate_per_molecule_per_second": {"r²SCAN+rVV10": [-12.2, -8.9, -6.7], "rev-vdW-DF2": [-12.3, -8.9, -6.8], "optB88-vdW": [-12.9, -9.3, -7.1], "HSE06-D3(BJ)": [-12.2, -8.8, -6.7], "ωB97M-V": [-13.1, -9.6, -7.3], "spread": [0.9, 0.8, 0.6]}}}}, "precursor_on_a_full_layer": {"Pt(111)": {"note": "These take the layer as given, though r²SCAN+rVV10 doesn't show it to stay at 250 or 400 or 550 °C.", "cell": "1.67 nm², with 163 atoms in the slab and its layer, 2×2 k-points and a cutoff of 570 eV", "whole_molecule": {"held_by": "no bond or hydrogen bond, going by distances", "shortest_distances_Å": {"its Cl to the face's Pt": 3.28}, "height_of_its_Mo_above_the_undisturbed_layer's_highest_heavy_atom_Å": 0.3, "bader_charge_of_the_bound_molecule_e": -0.34, "binding_energy_eV": {"r²SCAN+rVV10": -0.65, "rev-vdW-DF2": -0.53, "optB88-vdW": -0.73, "spread": "0.20 eV (31%)"}, "vibrations": "estimated", "desorption": {"log10_prefactor_per_second_at_400_C": 16.4, "log10_rate_constant_per_second": {"r²SCAN+rVV10": [11.6, 12.7, "at once"], "rev-vdW-DF2": [12.7, "at once", "at once"], "optB88-vdW": [10.8, 12.1, 12.9], "spread": [1.9, null, null]}}}, "fastest_reaction_by_r²SCAN+rVV10_at_400_C": {"equation": "MoO₂Cl₂ → MoO₂Cl* + Cl*", "doubts": ["Some of these results are doubtful; see the notes after them."], "sort": "scission of its Mo–Cl bond", "lengths_at_its_top_Å": {"Mo–Cl, parting": 3.42}, "barrier_eV": "Its top lies below the bound state that is given.", "top_eV": {"r²SCAN+rVV10": -1.19, "rev-vdW-DF2": -0.67, "optB88-vdW": -0.78, "spread": "0.52 eV (44%)"}, "vibrations": "from the clean face and estimated", "notes_on_the_results": {"doubts": ["By r²SCAN+rVV10 at 400 °C its product mostly falls back, so its rate rests on the assumed further step, and would be higher if that is quicker."]}}, "log10_rate_of_the_fastest_reaction_per_site_per_second": {"r²SCAN+rVV10": [-1.1, -3.7, -5.4], "rev-vdW-DF2": [-6.3, -7.8, -8.7], "optB88-vdW": [-5.7, -7.3, -8.3], "spread": [5.2, 4.1, 3.3]}}, "HfO₂": {"note": "These take the layer as given, though r²SCAN+rVV10 doesn't show it to stay at 400 or 550 °C.", "cell": "1.19 nm², with 141 atoms in the slab and its layer, 1×1 k-points and a cutoff of 540 eV", "not_searched": ["The clean face's reaction O–H* + MoO₂Cl₂ → O–MoOCl₂(OH)* wasn't searched here."], "whole_molecule": {"held_by": "bonding of its Mo to the face's O and hydrogen bonding of its O to the face's H", "shortest_distances_Å": {"its O to the face's H": 1.75, "its Mo to the face's O": 2.07}, "height_of_its_Mo_above_the_undisturbed_layer's_highest_heavy_atom_Å": -3.2, "bader_charge_of_the_bound_molecule_e": -0.25, "binding_energy_eV": {"r²SCAN+rVV10": -1.19, "rev-vdW-DF2": -0.83, "optB88-vdW": -1.09, "HSE06-D3(BJ)": -1.43, "spread": "0.60 eV (50%)"}, "vibrations": "estimated", "desorption": {"log10_prefactor_per_second_at_400_C": 17.8, "log10_rate_constant_per_second": {"r²SCAN+rVV10": [6.8, 9.2, 10.8], "rev-vdW-DF2": [10.3, 12.0, 13.0], "optB88-vdW": [7.7, 10.0, 11.4], "HSE06-D3(BJ)": [4.5, 7.5, 9.4], "spread": [5.8, 4.5, 3.6]}}}, "fastest_reaction_by_r²SCAN+rVV10_at_400_C": {"equation": "O–H* + MoO₂Cl₂ → O–MoO₂Cl* + HCl", "doubts": ["Some of these results are doubtful; see the notes after them."], "sort": "exchange of its Cl with the face's O–H", "lengths_at_its_top_Å": {"O–H, parting": 2.22, "H–Cl, forming": 1.3, "Mo–O, forming": 1.89}, "barrier_eV": {"r²SCAN+rVV10": 0.88, "rev-vdW-DF2": 0.82, "optB88-vdW": 0.8, "HSE06-D3(BJ)": 0.85, "spread": "0.08 eV (9%)"}, "top_eV": {"r²SCAN+rVV10": -0.32, "rev-vdW-DF2": -0.01, "optB88-vdW": -0.29, "HSE06-D3(BJ)": -0.58, "spread": "0.57 eV (178%)"}, "reaction_energy_with_the_by_product_in_the_gas_eV": {"r²SCAN+rVV10": -0.33, "rev-vdW-DF2": -0.16, "optB88-vdW": -0.36, "HSE06-D3(BJ)": -0.64, "spread": "0.48 eV (145%)"}, "vibrations": "calculated and from the clean face and estimated", "log10_prefactor_per_second_at_400_C": 13.2, "notes_on_the_results": {"doubts": ["Its saddle wasn't followed down to the reactants and the products.", "In the learned potential its products didn't keep the equation's bonds while they lay together on the surface, so only their energy apart is given.", "Other bonds changed too, or an inhibitor was pushed up, and the energies include that."]}}, "log10_rate_of_the_fastest_reaction_per_site_per_second": {"r²SCAN+rVV10": [2.2, 1.5, 1.2], "rev-vdW-DF2": [-0.8, -0.8, -0.7], "optB88-vdW": [1.9, 1.3, 1.0], "HSE06-D3(BJ)": [4.0, 3.4, 2.7], "spread": [4.8, 4.2, 3.4]}, "other_reactions": [{"equation": "MoO₂Cl₂ → MoO₂Cl* + Cl*", "doubts": ["Some of these results are doubtful; see the notes after them."], "notes_on_the_results": {"doubts": ["At 400 °C its product mostly falls back.", "Other bonds changed too, or an inhibitor was pushed up, and the energies include that."]}}, {"equation": "O–[C₃H₉Si]* + MoO₂Cl₂ → O–MoOCl₂(O[C₃H₉Si])*, where the inhibitor's group is in square brackets", "doubts": ["Some of these results are doubtful; see the notes after them."], "r²SCAN+rVV10": {"top_eV": 0.26}, "notes_on_the_results": {"doubts": ["At 400 °C its product mostly falls back.", "Its saddle wasn't followed down to the reactants and the products."]}}]}}, "precursor_on_a_layer_with_one_molecule_missing": {"Pt(111)": {"note": "These take the layer as given, though r²SCAN+rVV10 doesn't show it to stay at 250 or 400 or 550 °C.", "cell": "1.67 nm², with 142 atoms in the slab and its layer, 2×2 k-points and a cutoff of 570 eV", "not_searched": ["No further reaction was searched, since in the learned potential the precursor reacts freely with the face itself."], "whole_molecule": {"held_by": "bonding of its Mo to the face's Pt, bonding of its Cl to the face's Pt and bonding of its O to the face's Pt", "shortest_distances_Å": {"its Mo to the face's Pt": 2.74}, "height_of_its_Mo_above_the_undisturbed_layer's_highest_heavy_atom_Å": -2.6, "bader_charge_of_the_bound_molecule_e": -0.52, "binding_energy_eV": {"r²SCAN+rVV10": -1.64, "rev-vdW-DF2": -1.15, "optB88-vdW": -1.18, "spread": "0.49 eV (30%)"}, "vibrations": "estimated", "desorption": {"log10_prefactor_per_second_at_400_C": 17.4, "log10_rate_constant_per_second": {"r²SCAN+rVV10": [2.3, 5.6, 7.8], "rev-vdW-DF2": [7.0, 9.3, 10.8], "optB88-vdW": [6.7, 9.1, 10.6], "spread": [4.7, 3.7, 3.0]}}}, "fastest_reaction_by_r²SCAN+rVV10_at_400_C": {"equation": "MoO₂Cl₂ → MoO₂Cl* + Cl*", "doubts": ["Some of these results are doubtful; see the notes after them."], "sort": "scission of its Mo–Cl bond", "lengths_at_its_top_Å": {"Mo–Cl, parting": 3.44}, "barrier_eV": "Its top lies below the bound state that is given.", "top_eV": {"r²SCAN+rVV10": -2.02, "rev-vdW-DF2": -1.58, "optB88-vdW": -1.7, "spread": "0.44 eV (22%)"}, "reaction_energy_eV": {"r²SCAN+rVV10": -2.24, "rev-vdW-DF2": -1.74, "optB88-vdW": -1.79, "spread": "0.50 eV (22%)"}, "vibrations": "from the clean face and estimated", "notes_on_the_results": {"doubts": ["By r²SCAN+rVV10 at 400 °C its product mostly falls back, so its rate rests on the assumed further step, and would be higher if that is quicker, as when its parts move apart on the metal or one of them desorbs.", "Its saddle wasn't followed down to the reactants and the products."]}}, "log10_rate_of_the_fastest_reaction_per_site_per_second": {"r²SCAN+rVV10": [4.2, 3.0, 0.1], "rev-vdW-DF2": [2.9, -0.7, -2.9], "optB88-vdW": [3.3, -0.3, -2.6], "spread": [1.3, 3.7, 3.0]}, "other_reactions": [{"equation": "MoO₂Cl₂ → its products* (Mo–Cl parted)", "doubts": ["Some of these results are doubtful; see the notes after them."], "r²SCAN+rVV10": {"reaction_energy_eV": -2.1}, "notes_on_the_results": {"doubts": ["No barrier was found.", "At 400 °C its product mostly falls back.", "That nothing hinders its way from the gas is the learned potential's finding alone."]}}]}, "HfO₂": {"note": "These take the layer as given, though r²SCAN+rVV10 doesn't show it to stay at 400 or 550 °C.", "cell": "1.19 nm², with 129 atoms in the slab and its layer, 1×1 k-points and a cutoff of 540 eV", "doubts": ["Some of these results are doubtful; see the notes after them."], "not_searched": ["The clean face's reaction O–H* + MoO₂Cl₂ → O–MoOCl₂(OH)* wasn't searched here."], "whole_molecule": {"held_by": "bonding of its Mo to the face's O, bonding of its O to the face's Hf and hydrogen bonding of its Cl to the face's H", "shortest_distances_Å": {"its Mo to the face's O": 2.08, "its O to the face's Hf": 2.37}, "height_of_its_Mo_above_the_undisturbed_layer's_highest_heavy_atom_Å": -3.4, "bader_charge_of_the_bound_molecule_e": -0.22, "binding_energy_eV": {"r²SCAN+rVV10": -1.61, "rev-vdW-DF2": -1.21, "optB88-vdW": -1.47, "HSE06-D3(BJ)": -1.74, "spread": "0.53 eV (33%)"}, "vibrations": "estimated", "desorption": {"log10_prefactor_per_second_at_400_C": 18.7, "log10_rate_constant_per_second": {"r²SCAN+rVV10": [3.4, 6.8, 9.0], "rev-vdW-DF2": [7.2, 9.8, 11.4], "optB88-vdW": [4.7, 7.8, 9.8], "HSE06-D3(BJ)": [2.1, 5.8, 8.1], "spread": [5.1, 4.0, 3.3]}}}, "fastest_reaction_by_r²SCAN+rVV10_at_400_C": {"equation": "O–H* + MoO₂Cl₂ → O–MoO₂Cl* + HCl", "sort": "exchange of its Cl with the face's O–H", "lengths_at_its_top_Å": {"O–H, parting": 1.11, "H–Cl, forming": 1.7, "Mo–O, forming": 1.92}, "barrier_eV": {"r²SCAN+rVV10": 0.75, "rev-vdW-DF2": 0.68, "optB88-vdW": 0.69, "HSE06-D3(BJ)": 0.73, "spread": "0.07 eV (9%)"}, "top_eV": {"r²SCAN+rVV10": -0.85, "rev-vdW-DF2": -0.54, "optB88-vdW": -0.78, "HSE06-D3(BJ)": -1.02, "spread": "0.48 eV (56%)"}, "reaction_energy_with_the_by_product_in_the_gas_eV": {"r²SCAN+rVV10": -0.74, "rev-vdW-DF2": -0.57, "optB88-vdW": -0.72, "HSE06-D3(BJ)": -0.94, "spread": "0.37 eV (50%)"}, "desorption_barrier_of_the_by_product_eV": {"r²SCAN+rVV10": 0.41, "rev-vdW-DF2": 0.37, "optB88-vdW": 0.47, "HSE06-D3(BJ)": 0.44, "spread": "0.10 eV (24%)"}, "vibrations": "calculated and from the clean face and estimated", "log10_prefactor_per_second_at_400_C": 13.2}, "log10_rate_of_the_fastest_reaction_per_site_per_second": {"r²SCAN+rVV10": [4.2, 4.1, 3.6], "rev-vdW-DF2": [3.6, 2.5, 1.8], "optB88-vdW": [4.2, 3.9, 3.2], "HSE06-D3(BJ)": [4.2, 4.2, 4.0], "spread": [0.6, 1.7, 2.2]}, "other_reactions": [{"equation": "MoO₂Cl₂ → MoO₂Cl* + Cl*", "doubts": ["Some of these results are doubtful; see the notes after them."], "notes_on_the_results": {"doubts": ["Its top is a constrained structure, and no saddle.", "At 400 °C its product mostly falls back.", "No top was located before its product, and none is given. A constrained structure beyond that product stands in for one in its rates, which would be about the same without it.", "Other bonds changed too, or an inhibitor was pushed up, and the energies include that."]}}, {"equation": "O–[C₃H₉Si]* + MoO₂Cl₂ → O–MoOCl₂(O[C₃H₉Si])*, where the inhibitor's group is in square brackets", "r²SCAN+rVV10": {"top_eV": 0.53, "reaction_energy_eV": -1.46}}], "notes_on_the_results": {"doubts": ["D3's coefficients for Mo switch near these structures, by a step of about 0.12 eV for each such atom, so HSE06-D3(BJ)'s values are less sure."]}}}, "comparison": {"about": "These are calculated steps on ideal slabs, and no forecast of whether or where a film grows, even where the methods agree. A rule that we built on such steps called 22 of 50 published cases of selective deposition rightly (44%), where always saying “no selectivity” gets 25. What follows comes from the same states as the rates above. The precursor's uptake is how often an empty site gains it for at least a second. Where the bound molecule stays that long, every collision is assumed to count, less any that a calculated saddle before that state turns back. Otherwise it's the collisions times the chance of its likeliest reaction that leaves its central atom there. It has a range where a product can fall back or carry that atom off, or where the whole molecule, if it ignored its neighbours, would fill most sites but leaves within a second, as the further step that uses that state up takes a second or no time. Where r²SCAN+rVV10 has a by-product leave within that second, its calculated exit is the further step, and gives no range. By our own criterion the inhibitor stays where a lone molecule takes the layer's form within 100 s at 100 Pa, and then can't return to the gas within a second. A form that loses an H to a metal, or an acidic one to a bare metallic nitride's N or a metal's adsorbed O (whose hop to the metal is assumed), stays instead unless it's over 0.2 eV uphill in free energy, with that H adsorbed or gone as H₂ at 0.1 Pa, and always where we lack the H's energy. The layer is then taken to be complete, unless heat removes one of its molecules, or takes one over the top of a scission on a metal (other than a β hydrogen's), within a second, which may only thin it, and the precursor then has no rate. Nor has it where a form that wouldn't last crosses such a top, or loses one of two fragments other than H, sooner than it returns to the gas. Otherwise, where no form stays the surface is taken to be clean, though a few molecules may still break there, and where only another form does, whose layer wasn't calculated, the precursor has no rate. A layer is full by our own cut-off on what a further molecule gains, and a missing molecule's site is as it was before the inhibitor came. Further bonds, cross-links and reactions of a molecule's leftover ligands are left out, and only a few sorts of loss were searched. A form that has given off a by-product is assumed not to return, though on a hydroxylated oxide it might, by taking a neighbouring OH's proton.", "the_inhibitor's_fate": {"Pt(111)": {"note": "These leave out a possible way of decomposing, which wasn't searched.", "r²SCAN+rVV10": ["thins or decomposes", "thins or decomposes", "thins or decomposes"], "rev-vdW-DF2": ["thins or decomposes", "thins or decomposes", "thins or decomposes"], "optB88-vdW": ["thins or decomposes", "thins or decomposes", "thins or decomposes"]}, "HfO₂": {"r²SCAN+rVV10": ["stays", "thins or decomposes", "thins or decomposes"], "rev-vdW-DF2": ["stays", "thins or decomposes", "thins or decomposes"], "optB88-vdW": ["stays", "thins or decomposes", "thins or decomposes"], "HSE06-D3(BJ)": ["stays", "thins or decomposes", "thins or decomposes"], "ωB97M-V": ["stays", "thins or decomposes", "thins or decomposes"]}}, "log10_of_the_precursor's_uptake_on_Pt(111)_over_that_on_HfO₂": {"without the inhibitor": {"r²SCAN+rVV10": [-0.2, "-3.6 to 0.0", "-6.0 to 0.0"], "rev-vdW-DF2": ["-5.3 to 0.0", "-7.9 to 0.0", "-9.4 to 0.1"], "optB88-vdW": ["-5.6 to 0.0", "-8.1 to 0.0", "-9.7 to 0.0"], "spread": [5.4, 4.5, 3.7]}}, "at_400_C": {"the inhibitor": "By r²SCAN+rVV10, on Pt(111) the inhibitor thins or decomposes, and on HfO₂ it thins or decomposes. On Pt(111) the layer's form lasts only if the H that it loses is carried off. On Pt(111) heat breaks up a better-held molecule of the layer in very roughly 10^-8 s (C₅H₁₄NSi* → CH₂* + C₄H₁₂NSi*, +0.0 eV), though its fragments may rejoin. What that leaves can differ from the calculated gap. On Pt(111) H₂ removes a better-held molecule of the layer in about 10^-3 s (C₅H₁₄NSi* + H₂ → SiMe₃(NMe₂) + H*, +0.7 eV). What that leaves can differ from the calculated gap. On HfO₂ heat removes a better-held molecule of the layer in about 10^-2 s (C₃H₉OSi* + H* → C₃H₁₀OSi, +2.3 eV). What that leaves can differ from the calculated gap.", "without the inhibitor": "By r²SCAN+rVV10, on Pt(111) the precursor is taken up by reacting (MoO₂Cl₂ → MoO₂Cl* + Cl*), at about 10^1 s⁻¹, or at about 10^4 s⁻¹ if that product, which can fall back, is used up at once. On Pt(111) part of that reaction's way has no calculated top, so the rate may be too high. On Pt(111) that reaction may have an easier way than the one that is given, so the rate may be too low. On HfO₂ the precursor is taken up by reacting (O–H* + MoO₂Cl₂ → O–MoO₂Cl* + HCl), at very roughly 10^4 s⁻¹. On HfO₂ the top is approximate, so the rate is rough. Its calculated uptake is left undecided between the two by all 3 methods. It's over 1 s⁻¹ on both by r²SCAN+rVV10."}}}